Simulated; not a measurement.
{"formula": "Ga2TeSe2", "space_group": "Cc", "property": "lattice thermal conductivity", "of": {"temperature_K": 300}, "method": {"name": "the phonons' Boltzmann equation with three-phonon, four-phonon and isotope scattering, and wave-like tunnelling between branches, on forces from r²SCAN+rVV10", "program": "The DFT code, phono3py 4.13 and FourPhonon 1.3, with our own scripts for the force constants", "known_error": "In our test of r²SCAN near 300 K on 44 crystals that are bonded in three dimensions, it lay typically 13% above single crystals' measured values and 50% above polycrystals', and one in ten was off by a factor of 2."}, "notes": ["Te and Se are ordered here on sites with like surroundings, over which a real sample may mix them at random. The conductivity is the ordered model's. Scattering by disorder is left out, so the disordered alloy's may be several times lower, above all where it mixes unlike masses.", "The conductivity is a mean over directions, for the perfect lattice as it is at 0 K, whether or not that survives to this temperature.", "The force constants were fitted to the forces in 142 randomly displaced supercells, with Born charges found by perturbation theory with r²SCAN.", "The strongest bonds set the cubic forces' share, which says little of a loosely held atom.", "The carriers' medians are weighted by the heat that each mode carries, and that of the free path needn't be the product of the other two. These medians follow whichever modes still carry the heat, so more scattering can raise them.", "Branches are counted from the lowest at each wavevector.", "The phonons' mesh has 990 wavevectors, and a listed mode's share of the heat is that of all its equivalent wavevectors together. The modes nearest Γ also stand for the longer waves that the mesh misses, so their shares, and those of the lowest frequencies, depend on the mesh. The four-phonon rates are sampled at random, so the lifetime and share of a mode that is scattered mostly that way can be far off.", "Tunnelling between branches is in the conductivity, and is left out of the shares of the heat and of the medians.", "An element's sites are numbered in the order in which the structure lists them.", "Wavevectors q are in the reciprocal axes of the conventional cell.", "The values leave out spin–orbit coupling.", "The remaining notes are on the crystal's structure and ground state.", "The gap in r²SCAN+rVV10 is typically 20 to 30% too narrow, by our tests."], "caution": "The crystal's structure or ground state is in some doubt; see the notes after the results.", "structure": {"cell": {"a": 11.899, "b": 7.017, "c": 7.638, "beta": 120.88}, "sites": [["Ga", "4a", 0, 0.0547, 0], ["Ga", "4a", 0.1673, 0.3934, 0.5057], ["Te", "4a", 0.0171, 0.4164, 0.1082], ["Se", "4a", 0.2065, 0.0895, 0.6528], ["Se", "4a", 0.3642, 0.4118, 0.1246]], "relaxed_in": "r²SCAN+rVV10", "starting_structure": "a calculated one from the Open Quantum Materials Database"}, "values": {"conductivity_W_per_m_K": 2.9, "conductivity_by_axis_W_per_m_K": {"a": 2.9, "b": 2.2, "c": 3.6}, "principal_conductivities_W_per_m_K": [2.2, 2.7, 3.6], "isotopically_pure_conductivity_W_per_m_K": 2.9, "conductivity_in_100_nm_grains_W_per_m_K": 1.7, "conductivity_by_axis_within_one_100_nm_grain_W_per_m_K": {"a": 1.7, "b": 1.4, "c": 2.2}, "frequency_below_which_heat_is_carried_in_100_nm_grains_cm-1": {"50%": 38, "90%": 89}, "percent_of_heat_by_the_lowest_three_branches_in_100_nm_grains": 67, "lattice_thermal_diffusivity_mm2_per_s": 2.0, "isochoric_heat_capacity_MJ_per_m3_K": 1.44, "heat_carriers": {"median_free_path_nm": 63, "median_speed_km_per_s": 1.7, "median_lifetime_ps": 34, "percent_of_heat_capacity_that_carries_half_the_heat": 0.89}, "frequency_below_which_heat_is_carried_cm-1": {"50%": 30, "90%": 76}, "percent_of_heat_by_frequency_cm-1": {"0 to 20": 22, "20 to 30": 28, "30 to 40": 19, "40 to 50": 10, "50 to 60": 4, "60 to 70": 3, "70 to 80": 5, "80 to 90": 2, "90 to 100": 1, "over 100": 5}, "percent_of_heat_by_branch": {"1": 30, "2": 28, "3": 21, "4": 3, "5": 2, "6": 1, "7 to 30": 15}, "modes_that_carry_the_most_heat": [{"branch": 3, "at": "q = (0, 1/11, 1/9)", "equivalent_wavevectors": 4, "frequency_cm-1": 26, "speed_km_per_s": 3.6, "lifetime_ps": 46, "percent_of_heat": 2.1}, {"branch": 3, "at": "q = (1/5, 1/11, −1/9)", "equivalent_wavevectors": 4, "frequency_cm-1": 24, "speed_km_per_s": 3.1, "lifetime_ps": 56, "percent_of_heat": 2.0}, {"branch": 3, "at": "q = (1/5, 0, −1/9)", "equivalent_wavevectors": 2, "frequency_cm-1": 20, "speed_km_per_s": 3.3, "lifetime_ps": 77, "percent_of_heat": 1.8}, {"branch": 1, "at": "q = (0, 0, 1/9)", "equivalent_wavevectors": 2, "frequency_cm-1": 11, "speed_km_per_s": 1.9, "lifetime_ps": 240, "percent_of_heat": 1.8}, {"branch": 3, "at": "q = (1/5, 1/11, 0)", "equivalent_wavevectors": 4, "frequency_cm-1": 25, "speed_km_per_s": 3.0, "lifetime_ps": 52, "percent_of_heat": 1.6}, {"branch": 3, "at": "q = (0, 0, 1/9)", "equivalent_wavevectors": 2, "frequency_cm-1": 23, "speed_km_per_s": 3.9, "lifetime_ps": 47, "percent_of_heat": 1.5}, {"branch": 1, "at": "q = (0, 1/11, 1/9)", "equivalent_wavevectors": 4, "frequency_cm-1": 13, "speed_km_per_s": 1.8, "lifetime_ps": 130, "percent_of_heat": 1.5}, {"branch": 1, "at": "q = (1/5, 0, −1/9)", "equivalent_wavevectors": 2, "frequency_cm-1": 11, "speed_km_per_s": 1.9, "lifetime_ps": 190, "percent_of_heat": 1.4}], "heat_capacity_weighted_anharmonic_linewidth_percent_of_frequency": 1.3, "cubic_forces_at_classical_thermal_displacements_percent_of_harmonic": 18, "four_phonon_percent_of_heat_carrying_phonons_scattering": 21, "tunnelling_percent_of_conductivity": 2}, "ground_state": {"method": "r²SCAN+rVV10", "program": "dft", "energy_above_hull_meV_per_atom": 26, "magnetic_order": "none"}, "notes_on_the_results": {"notes": ["The direction of the lowest principal value lies along b.", "The conductivity would be 35% higher without four-phonon scattering, and unchanged in the relaxation-time approximation.", "Our own correction for the longest sound waves, which phono3py's mesh samples poorly, gives 12% of the conductivity.", "The grains' walls are taken to scatter every phonon. The conductivity in grains includes 0.07 W/(m K) of tunnelling, which was calculated again with the walls' scattering added to the modes' widths. The values by axis within one grain include tunnelling.", "By the fitted force constants, the lowest optical mode at Γ is 44 cm⁻¹, with 55% of its kinetic energy on Se (51% on Se1), 24% on Te and 21% on Ga (11% on Ga1); and the lowest mode of the waves that double the cell, at q = (1/2, 1/2, 0), is 37 cm⁻¹, with 39% of its kinetic energy on Se (22% on Se2 and 17% on Se1), 34% on Ga (18% on Ga2 and 15% on Ga1) and 27% on Te. Under 40 cm⁻¹ the fit can be off by tens of cm⁻¹, and can hide a weak instability. A mode can be low because its atoms are heavy, so these shares needn't show which atom is held most loosely.", "A separate calculation of its harmonic spectrum, by frozen waves, found no imaginary mode at its own wavevectors.", "The remaining notes are on the crystal's structure and ground state.", "The crystal lies 26 meV per atom above another structure of this formula, one from the Materials Project in space group I4_1md."]}, "run_times": {"this_property": ["Drawing of randomly displaced supercells: 1 s on 4 vCPUs (Intel Xeon).", "r²SCAN+rVV10 single point, 146 runs: from 5 s (30 atoms, 12 k-points) to 78 s (50 atoms, 18 k-points) on 16 vCPUs, summing to 42 min.", "r²SCAN DFPT permittivity and Born charges with their ground state (10 atoms, 60 k-points, further k-points of its own for the field's response): 44 s on 16 vCPUs (AMD EPYC).", "phono3py and FourPhonon, phonon Boltzmann transport with three-phonon scattering and randomly sampled four-phonon processes, after a fit of force constants to given forces (10 atoms, 990 three-phonon q-points): 5.7 min on 16 vCPUs (AMD EPYC).", "Together these used 13 vCPU-hours."]}}